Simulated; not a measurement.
{"formula": "Ca2Mg5P3N2", "space_group": "I4/mmm", "property": "relaxed structure and formation energy", "method": {"name": "r²SCAN", "program": "dft", "known_error": "On compounds other than oxides and halides in our tests, it missed measured formation enthalpies by 0.06 eV per atom and volumes by 1.6% on average. Its competing phases and elements may have used any of our builds. Put on one zero, their energies agreed within 0.13 meV per atom in nine of ten, but about one magnetic run in fifty ended in another state."}, "notes": ["A learned potential took the relaxation's first steps, and DFT finished it. No distortion of lower symmetry was looked for, except any that an order of spins or orbitals brings, so the crystal may be unstable against one.", "The hull is built from a list of measured and predicted phases of these elements, in the same method. Most of those were relaxed by a learned potential and then loosely by DFT, which in a few left the potential's cell as it was.", "The states at the Fermi level are averaged over about 0.1 eV.", "A label such as Mg1 counts that element's sites, in the structure's order.", "The formation energy is relative to fcc Ca, hcp Mg, black P (measured enthalpies usually start from red P or else from white P, which lies higher) and N₂ molecules.", "Our list of phases has no other structure of this formula, so none was compared."], "structure": {"cell": {"a": 4.161, "c": 23.164}, "sites": [["Ca", "4e", 0, 0, 0.1961], ["Mg", "2a", 0, 0, 0], ["Mg", "8g", 0, 0.5, 0.0922], ["P", "2b", 0, 0, 0.5], ["P", "4e", 0, 0, 0.3251], ["N", "4e", 0, 0, 0.089]], "relaxed_in": "r²SCAN", "before_relaxation": {"source": "a calculated one from the Alexandria database", "space_group": "I4/mmm", "cell": {"a": 4.184, "c": 23.315}, "sites": [["Ca", "4e", 0, 0, 0.1963], ["Mg", "2a", 0, 0, 0], ["Mg", "8g", 0, 0.5, 0.0923], ["P", "2b", 0, 0, 0.5], ["P", "4e", 0, 0, 0.3246], ["N", "4e", 0, 0, 0.0894]]}}, "values": {"formation_energy_eV_per_atom": -0.996, "energy_above_hull_meV_per_atom": 98, "cohesive_energy_eV_per_atom": 3.7, "band_gap_eV": 0.0, "states_at_fermi_level_per_eV_per_atom": 0.34, "unenhanced_sommerfeld_coefficient_mJ_per_K2_per_mol_of_atoms": 0.81, "density_g_per_cm3": 2.67, "volume_Å3_per_atom": 16.71, "magnetic_order": "none", "dimensions_of_bonding": 3, "is_polar": false, "nearest_neighbours_Å": {"Mg–N": 2.06, "Ca–N": 2.48, "Mg–P": 2.83}, "neighbours": {"Ca": "1 N at 2.48 Å and 5 P (4 at 2.98 and 1 at 2.99 Å) [CaNP₅ octahedron, angles 81 to 99°]", "Mg1": "2 N at 2.06 Å (180° apart) and 4 P at 2.94 Å [MgN₂P₄ octahedron, uneven bonds]", "Mg2": "2 N at 2.08 Å (176° apart), 4 P (2 at 2.83 and 2 at 2.98 Å) and 6 Mg (4 at 2.94 and 2 at 2.98 Å) [MgN₂P₄ octahedron, uneven bonds, angles 88 to 95°]", "P1": "12 Mg (4 at 2.94 and 8 at 2.98 Å)", "P2": "4 Mg at 2.83 Å and 5 Ca (4 at 2.98 and 1 at 2.99 Å)", "N": "5 Mg (1 at 2.06 and 4 at 2.08 Å) and 1 Ca at 2.48 Å"}, "shortest_distances_of_other_pairs_Å": {"Ca–Mg": 3.18, "Ca–Ca": 3.86}, "lowest_mixture_of_other_formulas": [{"formula": "CaMg2P2", "space_group": "P-3m1", "share_of_atoms": 0.469, "formation_energy_eV_per_atom": -1.145, "structure_is_by_analogy": true}, {"formula": "Mg3N2", "space_group": "Ia-3", "share_of_atoms": 0.339, "formation_energy_eV_per_atom": -0.922, "structure_is_from": "the Materials Project"}, {"formula": "Ca2MgP2", "space_group": "Cmc2_1", "share_of_atoms": 0.13, "formation_energy_eV_per_atom": -1.249, "structure_is_from": "OQMD"}, {"formula": "Ca2PN3", "space_group": "Cmce", "share_of_atoms": 0.062, "formation_energy_eV_per_atom": -1.33, "structure_is_from": "the Materials Project"}], "energy_above_that_mixture_meV_per_atom": 98}, "notes_on_the_results": {"notes": ["Through its 5 P and 1 N, Ca shares faces with 4 Mg, edges with 8 Ca, and corners with 4 Ca (Ca–P–Ca 161°) and 13 Mg. Through its 4 P and 2 N, Mg1 shares faces with 8 Mg, edges with 4 Mg, and corners with 2 Ca and 20 Mg (Mg–P–Mg 120 to 180°). Through its 4 P and 2 N, Mg2 shares faces with 2 Ca and 6 Mg, edges with 3 Mg, and corners with 6 Ca and 12 Mg (Mg–N/P–Mg 120 to 180°).", "No moments survive from a start with parallel spins."]}, "run_times": {"relaxation_and_ground_state": ["The learned potential PET-MAD, first guess at the structure, which DFT may not use (12 atoms): 13 s on 4 vCPUs (Intel Xeon).", "r²SCAN single point, 3 runs (12 atoms): from 8 s (49 k-points, spin-polarised) to 14 s (256 k-points, spin-polarised, light settings) on 4 vCPUs (AMD EPYC), summing to 30 s.", "r²SCAN relaxation, 2 runs (12 atoms): 9 s (243 k-points, 6 steps) and 10 s (576 k-points, 3 steps) on 16 vCPUs (AMD EPYC).", "r²SCAN single point with band energies (12 atoms, 256 k-points, bands at 106 k-points): 10 s on 16 vCPUs (AMD EPYC).", "Together these used 11 vCPU-minutes."]}}